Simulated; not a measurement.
{"kind": "the pinning of a ferroelectric domain wall by a point defect", "material": "HfO₂", "phase": "the polar orthorhombic phase (Pca2₁), with its long axis a, its polar and spacer layers of oxygen stacked along b, and its polar axis c. Its non-polar parent is taken as the cubic fluorite", "condition": "on its own relaxed lattice", "wall": "180° wall on (010), with the tetragonal pattern reversed and the polar layers in register, which is locally Pbca", "domains": "B is A under the operation (a,b,−c) about a cation's site of the cubic fluorite. The tetragonal pattern is the oxygen columns' alternating shift along a.", "route": "As the wall moves, the threefold oxygens pass through the cations' plane, into the next tetrahedron along c. A layer that is half switched shears towards the monoclinic phase, and isn't counted as a form of this wall.", "defect": "a vacancy of O, neutral", "site": "at (0.25, 0.75, 0.25) of the non-polar parent's cell. The oxygen's site has 3 cation neighbours in A and 3 in B", "method": "Plane-wave PAW DFT at 0 K, with no applied field and no zero-point energy, in our DFT code, whose builds are named with the runs below. The main method is r²SCAN+rVV10, on whose forces the structures were relaxed. The periodic cell has 168 sites and two walls, and is 35 Å long. Its vectors are held at the clean cell's, midway through a step. The defect repeats every 7.3 Å along the wall, one to 53 Å², and every energy is for that area. One wall was put at 4 places, 5.0 Å apart. At each, the defect began on its own site, wherever the switching had carried that, and its diffusion wasn't searched. Deep in a domain the defect lies 12.5 Å or more from either wall. Each time DFT relaxed it, the learned potential PET-MAD then relaxed 11 shaken copies, and DFT tried the lowest other forms that it found, and those from the wall's other places, if any. PET-MAD also relaxed up to 22 starts each time with one nearby oxygen moved by about 1 Å. DFT tried up to three low forms from those, and any like forms from the other places, short of a hop, which lowered none of the structures. Switching carries the defect along, and a wall that leaves it behind wasn't calculated. A wall's stated distance leaves out any slide or lean of under a fifth of a step. At its lowest place, the host's moves and any empty site count from a clean cell whose wall lies only about there, which can shift them by 0.1 Å or more. A climbing elastic band joins each place to the next. It began on the clean wall's path, and on another too where PET-MAD found a lower one from other orders of the moving rows. The values in r²SCAN, PBEsol, LDA and HSE06 are single points on the main method's structures, stretched to each one's own lattice, which tend to agree better than separate relaxations would. Our DFT code's energies are on a shifted 2×2×1 k-mesh, at a cutoff of 540 eV (510 in HSE06). Its search for lower electronic states was on for each of those points. They began as closed shells, and all of the main method's were also tested with spin.", "numerical_checks": "For 55 cases in AlN, GaN and ZnO, a cell of 1.5 or 2 times the area, with longer columns, changed 54 bindings by 0.012 eV on average (7% of their mean size, and 0.15 eV at most, though some under 0.04 eV rose by half or more), and one by 0.22 eV, or 46% (GaN's N vacancy with a charge of +3, which took another form in the wider cell). But the barrier through the defect, less the clean wall's, fell in 46 of the 47 that have one, on average by about 100% of its mean size, and in nine enough to change its sign. For three defects in PbTiO₃, at 2.25 times the area, those two changes were 27% and 87%. For six at HfO₂'s Pbca wall, at twice the area, they were 7% and 104%, and for a charged vacancy the second changed sign. At another of HfO₂'s (010) walls three bindings fell by 8 to 38%, most for a charged vacancy that had held the wall partway through a step. So barriers, and such bindings, hold only for the cell that is named. Other walls of fluorites, and the niobates, hadn't been compared so. In 16 cases VASP's bindings on the same structures differed by 4% on average. Three times as many shaken copies changed none of 15 defects in AlN, HfO₂ and PbTiO₃ by over 1 meV, but shakes can miss a lower form altogether. Only fluorites can have had such starts, and the method says if they did. ", "series": ["The 180° wall on (010), with the tetragonal pattern reversed and the polar layers in register, which is locally Pbca, moving so that the threefold oxygens pass through the cations' plane, into the next tetrahedron along c, in HfO₂, on its own relaxed lattice, with a defect at (0.25, 0.75, 0.25) of the non-polar parent's cell, in a supercell of 168 sites, changing the defect", "The 180° wall on (010), with the tetragonal pattern reversed and the polar layers in register, which is locally Pbca, moving so that the threefold oxygens pass through the cations' plane, into the next tetrahedron along c, in HfO₂, with a vacancy of O, neutral, at (0.25, 0.75, 0.25) of the non-polar parent's cell, changing the biaxial strain", "The 180° wall on (010), with the tetragonal pattern reversed and the polar layers in register, which is locally Pbca, moving so that the threefold oxygens pass through the cations' plane, into the next tetrahedron along c, in HfO₂, with a vacancy of O, neutral, at (0.25, 0.75, 0.25) of the non-polar parent's cell, changing the cell's width", "The 180° wall on (010), with the tetragonal pattern reversed and the polar layers in register, which is locally Pbca, moving so that the threefold oxygens pass through the cations' plane, into the next tetrahedron along c, with a vacancy of O, neutral, at (0.25, 0.75, 0.25) of the non-polar parent's cell, in a supercell of 168 sites, changing the crystal"], "lab_check": "No measured wall energy, barrier or binding energy was found for HfO₂ or ZrO₂, so these values are unchecked. Of the first twelve 180° walls calculated in Hf₀.₅Zr₀.₅O₂, the main method's lowest is the one that is locally Pbca, which is the one that has been imaged (PMC8814215). That is a weak test, since earlier calculations agree. A preprint's line scans find more La at two of HfO₂'s walls than in the domains (arXiv:2603.15041), and our mark, set beforehand, was that La paired with a vacancy binds by over 0.05 eV at more than half of the walls. It does so at four of the six that were calculated, one of them by only 0.07 eV, and the other two give no binding, since the vacancy hops. That too is weak, as it tests only a sign, and our rule for telling a hop was settled after those runs.", "frame": "The wall lies in the xy plane, with the domain A above it and B below, and a step moves it upwards, so that B grows. From the non-polar parent, A's cations are shifted against its anions towards +x, and B's towards −x, and at a 90° wall both towards +z as well. A row is a line of atoms along x.", "meanings": "The binding energy is how far the lowest of the wall's places lies below the defect deep in the domain that it prefers. It's about zero or negative for a defect that repels the wall. It's counted from the named site, and another may be far lower even in a domain. The highest climb is the largest rise from any place to a later one as the wall passes, where steps beyond those calculated are taken to have the clean barrier.", "binding_energy_eV": {"r²SCAN+rVV10": 0.013, "r²SCAN": 0.013, "PBEsol": 0.014, "LDA": 0.016, "HSE06": 0.011}, "energy_deep_in_B_less_that_deep_in_A_eV": {"r²SCAN+rVV10": 0.0, "r²SCAN": 0.001, "PBEsol": 0.0, "LDA": -0.001, "HSE06": 0.001}, "clean_wall's_barrier_eV": {"r²SCAN+rVV10": 0.826, "r²SCAN": 0.856, "PBEsol": 0.806, "LDA": 0.84, "HSE06": 0.93}, "barrier_of_the_step_through_the_defect_upwards_and_downwards_eV": {"r²SCAN+rVV10": [0.788, 0.728], "r²SCAN": [0.821, 0.763], "PBEsol": [0.771, 0.712], "LDA": [0.791, 0.729], "HSE06": [0.891, 0.839]}, "highest_climb_to_pass_the_defect_upwards_and_downwards_eV": {"r²SCAN+rVV10": [0.89, 0.876], "r²SCAN": [0.916, 0.903], "PBEsol": [0.863, 0.848], "LDA": [0.899, 0.884], "HSE06": [0.984, 0.971]}, "agreement": "Every method puts the defect's binding energy to the wall within 0.02 of zero. The methods agree on the sign of the barrier of the step through the defect, as the mean of its two directions, less the clean wall's, and span 20% of the largest value. The methods agree on the sign of the highest climb to pass the defect, in the harder direction, less the clean wall's barrier, and span 16% of the largest value.", "as_the_wall_passes": {"states": ["defect deep in A", "wall 7.5 Å below the defect", "top of band 1", "wall 2.5 Å below the defect", "top of band 2", "wall 2.5 Å above the defect", "top of band 3", "wall 7.5 Å above the defect", "defect deep in B"], "energies_eV": {"r²SCAN+rVV10": [0.0, 0.001, 0.828, -0.013, 0.775, 0.047, 0.877, 0.002, 0.0], "r²SCAN": [0.0, 0.001, 0.858, -0.013, 0.808, 0.045, 0.903, 0.002, 0.001], "PBEsol": [0.0, 0.001, 0.812, -0.014, 0.756, 0.044, 0.848, 0.001, 0.0], "LDA": [0.0, 0.0, 0.846, -0.016, 0.774, 0.046, 0.883, 0.0, -0.001], "HSE06": [0.0, 0.001, 0.931, -0.011, 0.879, 0.04, 0.972, 0.002, 0.001]}}, "in_r²SCAN+rVV10": {"clean_wall_energy_mJ_per_m2": -39, "single_domain": {"lattice_Å": {"a": 5.231, "b": 5.018, "c": 5.043}, "change_of_polarisation_as_the_wall_passes_by_Berry_phases_µC_per_cm2": 136.1}, "deep_in_A": {"a vacancy of O": {"distances_of_the_nearest_counter_ions_from_the_empty_site_Å": [2.0, 2.12, 2.15, 3.24]}, "furthest_move_of_a_host_atom": "O, by 0.07 Å"}, "deep_in_B": {"a vacancy of O": {"distances_of_the_nearest_counter_ions_from_the_empty_site_Å": [2.0, 2.12, 2.15, 3.24]}, "furthest_move_of_a_host_atom": "O, by 0.07 Å"}, "at_the_lowest_of_the_wall's_places": {"a vacancy of O": {"distances_of_the_nearest_counter_ions_from_the_empty_site_Å": [2.0, 2.11, 2.16, 3.3]}, "furthest_move_of_a_host_atom": "O, by 0.08 Å"}}, "from_the_last_filled_level_to_the_first_empty_one_on_the_k-mesh_deep_in_A_deep_in_B_and_at_the_lowest_place_eV": {"r²SCAN+rVV10": [1.84, 1.83, 1.82], "HSE06": [2.44, 2.44, 2.43], "with_the_walls_and_no_defect": {"r²SCAN+rVV10": 5.1, "HSE06": 6.25}}, "structure_in_r²SCAN+rVV10": {"about": "The atoms within 3.9 Å of the defect at the lowest of the wall's places, in Å from it.", "atoms": ["Hf -0.644 0.831 -1.704", "Hf -0.669 -1.770 0.944", "Hf 1.878 0.493 0.952", "O 0.609 -0.713 2.253", "O 0.018 2.564 -0.744", "O -0.005 -2.588 -0.773", "O 0.613 1.897 1.906", "O 0.647 -0.571 -2.634", "O 2.535 -1.281 0.009", "O -2.532 -1.300 0.003", "O 2.527 1.321 -0.785", "O -2.523 1.332 -0.779", "O -1.911 -0.574 2.346", "Hf 1.871 -2.111 -1.713", "O -1.868 -0.705 -2.650", "Hf -3.147 0.489 0.957", "O -1.909 2.057 1.915", "Hf -0.651 0.844 3.268", "Hf -0.643 3.462 0.968", "O 0.622 1.915 -3.100", "O 0.619 -3.337 1.904"]}, "run_times": ["r²SCAN+rVV10 relaxation of the unit cell in our DFT code, with starts or steps proposed by the learned potential PET-MAD, and its Berry phases (12 atoms): 73 s on 8 vCPUs (AMD EPYC).", "r²SCAN+rVV10 relaxations and elastic bands of a clean wall in our DFT code, with starts or steps proposed by the learned potential PET-MAD (84 atoms): 2,595 s on 8 vCPUs (AMD EPYC).", "r²SCAN+rVV10 single points in our DFT code, with a search for lower electronic states, 2 runs (84 to 168 atoms): 558 to 1,245 s each on 8 vCPUs (AMD EPYC).", "r²SCAN+rVV10 relaxations and elastic bands of the clean wall in the defect's cell, in our DFT code, with starts or steps proposed by the learned potential PET-MAD (168 atoms): 2,444 s on 16 vCPUs (AMD EPYC).", "r²SCAN+rVV10 relaxations of the defect with the wall at one place, in our DFT code, with starts or steps proposed by the learned potential PET-MAD, 6 runs (167 atoms): 214 to 270 s each on 8 vCPUs (AMD EPYC).", "r²SCAN+rVV10 relaxations in our DFT code, where the defect's forms at the wall's places differed, from each other's: 6 s on 8 vCPUs (AMD EPYC).", "a search by the learned potential PET-MAD for forms of the defect with one anion moved far, and r²SCAN+rVV10 relaxations in our DFT code of any low ones, 6 runs: 221 to 558 s each on 16 vCPUs (AMD EPYC, Intel Xeon).", "r²SCAN+rVV10 elastic bands of one step of the wall, in our DFT code, with starts or steps proposed by the learned potential PET-MAD, 3 runs (167 atoms): 1,641 to 1,833 s each on 8 vCPUs (AMD EPYC).", "r²SCAN relaxation of the unit cell in our DFT code, with starts or steps proposed by the learned potential PET-MAD, and its Berry phases (12 atoms): 61 s on 8 vCPUs (AMD EPYC).", "r²SCAN single points in our DFT code, with a search for lower electronic states, 2 runs (167 to 168 atoms): 1,211 to 2,213 s each on 8 vCPUs (AMD EPYC).", "PBEsol relaxation of the unit cell in our DFT code, with starts or steps proposed by the learned potential PET-MAD, and its Berry phases (12 atoms): 63 s on 8 vCPUs (AMD EPYC).", "PBEsol single points in our DFT code, with a search for lower electronic states, 2 runs (167 to 168 atoms): 417 to 694 s each on 8 vCPUs (AMD EPYC).", "LDA relaxation of the unit cell in our DFT code, with starts or steps proposed by the learned potential PET-MAD, and its Berry phases (12 atoms): 55 s on 8 vCPUs (AMD EPYC).", "LDA single points in our DFT code, with a search for lower electronic states, 2 runs (167 to 168 atoms): 275 to 541 s each on 8 vCPUs (AMD EPYC).", "HSE06 relaxation of the unit cell in our DFT code, with starts or steps proposed by the learned potential PET-MAD (12 atoms): 63 s on 8 vCPUs (AMD EPYC).", "HSE06 single points in our DFT code, with a search for lower electronic states, 2 runs (167 to 168 atoms): 107 to 193 s each on one H200.", "r²SCAN+rVV10 single points in our DFT code, with a search for lower electronic states (167 atoms): 4,950 s on 16 vCPUs (AMD EPYC)."]}